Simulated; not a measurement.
{"formula": "Y4SbTeSe2", "space_group": "P2/m", "property": "Bader charges", "method": {"name": "r²SCAN+rVV10, with Bader's analysis of the density", "program": "our DFT code", "known_error": "In our tests on over 100 crystals, our DFT code's and VASP's mean charges of an element differed by 0.01 e in the median, and by about 0.3 e at most, in perchlorates, where our DFT code's match a calculation with all the electrons."}, "notes": ["Sites are numbered by element in the order of the structure's list, and are given only where an element's atoms differ by 0.05 e or more.", "A Bader charge is not an oxidation state: in a salt it's usually smaller, and in an alloy it also counts how the atoms share the space.", "Our own script averages the atoms' charges, and gives any maximum of the density on a bond between two like atoms of a non-metal or metalloid to those atoms.", "Electrons between the atoms, as in an electride, count as an atom's unless the density has a maximum there.", "The values leave out spin–orbit coupling."], "structure": {"cell": {"a": 7.277, "b": 4.198, "c": 7.315, "beta": 109.37}, "sites": [["Y", "2m", 0.2344, 0, 0.7243], ["Y", "2n", 0.2494, 0.5, 0.269], ["Sb", "1a", 0, 0, 0], ["Te", "1e", 0.5, 0.5, 0], ["Se", "1f", 0, 0.5, 0.5], ["Se", "1g", 0.5, 0, 0.5]], "relaxed_in": "r²SCAN+rVV10", "starting_structure": "a calculated one from the Alexandria database"}, "values": {"mean_charges_e": {"Y": 1.68, "Sb": -1.84, "Te": -1.48, "Se": -1.7}, "charges_of_unlike_sites_e": {"Se1": -1.75, "Se2": -1.65}, "mean_basin_volumes_Å3": {"Y": 16.6, "Sb": 40.2, "Te": 39.6, "Se": 32.4}}, "ground_state": {"method": "r²SCAN+rVV10", "program": "our DFT code", "energy_above_hull_meV_per_atom": 23, "magnetic_order": "none"}, "run_times": {"this_property": ["Our DFT code, r²SCAN+rVV10 single point with Bader charges (8 atoms, 420 k-points): 18 s on 16 vCPUs (AMD EPYC)."]}}